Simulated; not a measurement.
{"formula": "Ba2GaTeSe5", "space_group": "Cmc2_1", "property": "plasma frequency and Fermi velocity", "method": {"name": "r²SCAN+rVV10", "program": "The DFT code and BoltzTraP2 26.3.1", "known_error": "In our tests on 28 metals, its plasma frequencies missed the measured ones by 13% in the median and were mostly too high, most of all in the magnets Fe and FeSn, at 1.7 and 2.6 times the measured."}, "notes": ["BoltzTraP2 interpolated the bands from 204 irreducible k-points. The sums over the Fermi surface are at 300 K, without spin–orbit coupling. The plasma frequency is Drude's, unscreened. All electrons are taken to have one mean free path λ, which isn't calculated. Correlations that make electrons heavier are left out."], "caution": "Some of these results are doubtful; see the notes after them.", "structure": {"cell": {"a": 4.472, "b": 18.193, "c": 13.06}, "sites": [["Ba", "4a", 0, 0.1088, 0], ["Ba", "4a", 0, 0.1338, 0.3645], ["Ga", "4a", 0, 0.4399, 0.2736], ["Te", "4a", 0, 0.2093, 0.6512], ["Se", "4a", 0, 0.0363, 0.6774], ["Se", "4a", 0, 0.2915, 0.041], ["Se", "4a", 0, 0.3165, 0.3382], ["Se", "4a", 0, 0.351, 0.6803], ["Se", "4a", 0, 0.4864, 0.9242]], "relaxed_in": "r²SCAN+rVV10", "starting_structure": "a calculated one from the Alexandria database"}, "values": {"plasma_frequency_eV": 1.87, "rms_fermi_velocity_1e5_m_per_s": 7.94, "resistivity_times_mean_free_path_1e-16_ohm_m2": 113, "lowest_plasma_frequency_eV": 0.07, "highest_plasma_frequency_eV": 3.23, "resistivity_times_mean_free_path_along_best_axis_1e-16_ohm_m2": 38.1, "resistivity_times_mean_free_path_along_worst_axis_1e-16_ohm_m2": null}, "ground_state": {"method": "r²SCAN+rVV10", "program": "dft", "energy_above_hull_meV_per_atom": 73, "magnetic_order": "none"}, "notes_on_the_results": {"notes": ["The plasma frequency is 3.23 eV along a, 0.14 along c and 0.07 along b, with a root mean square of 1.87. On their own k-mesh, these sums have 0.063 states per eV and atom at the Fermi level.", "The resistivity times λ is 38.1 × 10⁻¹⁶ Ω m² along a, 7600 along c and 20000 along b, with a harmonic mean of 113. A product of over 999 isn't given as a value, since it is only rough, and the k-mesh's noise can make it far too low.", "A plasma frequency under 0.2 eV may be mostly the k-mesh's noise.", "Its free electrons move almost only along one direction. Such a metal often opens a gap by a Peierls distortion, which needs a larger cell or less symmetry than the relaxation allows."]}, "run_times": {"this_property": ["r²SCAN+rVV10 single point with band energies, 5 runs (18 atoms, 120 k-points): from 31 s (bands at 34 k-points) to 2.3 min (bands at 320 k-points) on 16 vCPUs (AMD EPYC), summing to 6.9 min.", "BoltzTraP2, band interpolation and Boltzmann transport, 3 runs (18 atoms, 4 bands): from 2 s (34 irreducible k-points) to 3 s (204 irreducible k-points) on 4 vCPUs (AMD EPYC), summing to 7 s.", "Together these used 1.9 vCPU-hours."]}}